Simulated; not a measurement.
{"formula": "CuAsTe3", "space_group": "Cmc2_1", "property": "infrared spectrum", "method": {"name": "r²SCAN+rVV10, from the harmonic vibrations at Γ and the Born charges, with the response to a field in r²SCAN", "program": "dft", "known_error": "In our tests of r²SCAN on 200 measured infrared and Raman lines of 41 crystals, half of the frequencies were within 1.6% and nine in ten within 7%, soft ones worst, but no intensity was compared with a measurement."}, "notes": ["By symmetry, the optical modes are 5A2, seen in Raman spectra alone; and 9A1 + 4B1 + 9B2, seen in both Raman and infrared spectra.", "Only a few kinds of bond are examined in naming a mode's motion, so it may also stretch others.", "The lines are at their harmonic, transverse frequencies. Stability away from Γ wasn't calculated. Intensities are areas, averaged over directions and for a mole of the formula as it's written. A relative one has the largest as 100, and is null where symmetry forbids the line. Brackets give the direction of the field that is absorbed. Only the main shares of the kinetic energy are given.", "The remaining notes are on the crystal's structure and ground state.", "r²SCAN+rVV10 puts Cu's and Ag's filled d levels too high, so such a compound's gap is typically 0.6 to 1.1 eV too narrow, and can close."], "caution": "Some of these results are doubtful; see the notes after them.", "structure": {"cell": {"a": 4.219, "b": 18.825, "c": 7.006}, "sites": [["Cu", "4a", 0, 0.0549, 0], ["As", "4a", 0, 0.3378, 0.0384], ["Te", "4a", 0, 0.0695, 0.6388], ["Te", "4a", 0, 0.2683, 0.4022], ["Te", "4a", 0, 0.3881, 0.6333]], "relaxed_in": "r²SCAN+rVV10", "starting_structure": "a calculated one from the Alexandria database"}, "values": {"infrared_active_lines": 22, "strongest_line_cm-1": null}, "ground_state": {"method": "r²SCAN+rVV10", "program": "dft", "energy_above_hull_meV_per_atom": 56, "magnetic_order": "none"}, "notes_on_the_results": {"notes": ["In r²SCAN+rVV10 the gap is only 0.09 eV, under our limit of 0.1 eV, below which the response to a field may not be converged. So the spectrum's numbers are only as calculated, and none but the number of lines counts as a value.", "The second strongest line, at 94 cm⁻¹, is 92% as strong as the strongest, so a small error could make them change places.", "The Born charges, as means over directions and each element's atoms, are 0.39 for Cu, 5.29 for As and −1.89 for Te. A line's dipole needn't follow from the mean Born charges, since their principal values run from 0.10 to 0.67 for Cu, from 2.85 to 7.25 for As and from −6.04 to 0.12 for Te.", "The lowest frequency is too near zero to tell whether the crystal would distort, since for such a vibration a real one under 20 cm⁻¹ can't be told from an imaginary one.", "Spin–orbit coupling closes the gap in r²SCAN+rVV10, so these values, which leave it out, may be far off."]}, "run_times": {"this_property": ["r²SCAN+rVV10 finite-difference Γ-point phonons with their ground state (10 atoms, 162 k-points): 5.0 min on 16 vCPUs (Intel Xeon).", "r²SCAN DFPT permittivity and Born charges with their ground state (10 atoms, 162 k-points, 750-point k-mesh for the density and further k-points of its own for the field's response): 8.8 min on 16 vCPUs (Intel Xeon).", "Together these used 3.7 vCPU-hours."]}}